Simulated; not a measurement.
{"formula": "FeIr3", "space_group": "C2/m", "property": "orbital make-up of the electronic states", "method": {"name": "r²SCAN, with Löwdin's projections of the states", "program": "our DFT code", "known_error": "In our tests on 61 crystals, our DFT code and VASP agreed within 0.05 eV on a centre and 1 point on a share nine times in ten, but another choice of orbitals often changes a share by 10 to 60% of itself, and typically moves a centre by 0.1 eV, or by 0.3 for an early metal's d and 0.7 for a metal's p."}, "notes": ["Our DFT code projects the states on free atoms' orbitals, made orthogonal by Löwdin's method, and our own script averages over energy, so counts and shares are approximate.", "A shell's centre is the mean energy of the middle 80% of its filled states, over all its element's atoms, and its marks are the means around their 10% and 90% points. Its count includes its share of the bonds, so a formally empty shell has one too.", "Energies are from the Fermi level, and states are counted down to −12 eV. A shell may have gaps between its marks, so its centre is a mean and needn't be a level. Weight in a distant band can pull a mark far out, and the centre too.", "Densities of states are of both spins, and are converged to about 5%, except beside narrow peaks and in dips. Those at the Fermi level are averaged over about 0.1 eV, so beside a steep edge they take in its tail.", "The rest of the states lies in shells that aren't named, such as most elements' outer s, or in no orbital, as between the atoms. Most metals' empty p shells aren't projected on, so their neighbours' counts and shares take in part of that weight.", "These states are calculated without spin–orbit coupling, which would split Ir 5d.", "The remaining notes are on the crystal's structure and ground state.", "r²SCAN puts the magnetic metals Cr, Fe and Co too low in energy beside many of their compounds, so one that has been made can seem unstable, most of all where that element is among its competing phases.", "r²SCAN can give a metal moments that are too large, or that the real one lacks, and can choose the wrong order."], "values": {"filled_shells": {"Fe 3d": {"electrons_per_atom": 6.5, "centre_eV": -3.52, "lower_mark_eV": -5.8, "upper_mark_eV": -1.0}, "Ir 5d": {"electrons_per_atom": 7.9, "centre_eV": -3.78, "lower_mark_eV": -6.7, "upper_mark_eV": -0.9}}, "states_at_the_fermi_level_per_eV_per_atom": 0.65, "mean_states_per_eV_per_atom_in_ranges_from_the_fermi_level": {"−1.5 to 0 eV": 0.94, "−0.3 to 0 eV": 0.7, "0 to 0.3 eV": 0.76, "0 to 1.5 eV": 1.05}, "shares_at_the_fermi_level_percent": {"Ir 5d": 69, "Fe 3d": 23, "the rest": 8}, "states_at_the_fermi_level_per_eV_per_atom_of_its_element": {"Fe 3d": 0.6, "Ir 5d": 0.6}}, "structure": {"cell": {"a": 8.915, "b": 2.712, "c": 4.642, "beta": 100.72}, "sites": [["Fe", "2a", 0, 0, 0], ["Ir", "2d", 0, 0.5, 0.5], ["Ir", "4i", 0.251, 0, 0.7518]], "relaxed_in": "r²SCAN", "starting_structure": "a calculated one from the Alexandria database"}, "ground_state": {"method": "r²SCAN", "program": "our DFT code", "energy_above_hull_meV_per_atom": 17, "magnetic_order": "antiferromagnetic"}, "notes_on_the_results": {"notes": ["Within 1.5 eV of the Fermi level the density of states, per eV and atom and averaged over about 0.1 eV, is highest (1.45) at +1.25 eV. Within 1.5 eV of the Fermi level it is lowest (0.65) at the Fermi level."]}, "run_times": {"this_property": ["Our DFT code, r²SCAN single point with density of states (16 atoms, 208 k-points, 1,536-point k-mesh for the density of states, spin-polarised): 1.8 min on 16 vCPUs (AMD EPYC)."]}}